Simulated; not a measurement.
{"formula": "Ag6TcCl12", "space_group": "R-3", "property": "band gap", "method": {"name": "HSE06, without phonons or spin–orbit coupling", "program": "dft", "known_error": "In our one test on a magnet of a 4d or 5d metal HSE06's gap was about 2 eV wider than the measured one, and in 44 magnetic insulators of 3d metals it missed by 0.7 eV on average."}, "notes": ["Whether the gap is direct is judged in the zone of the magnetic cell, which is twice as large as the crystal's primitive cell and folds its bands.", "The remaining notes are on the crystal's structure and ground state.", "Without a U, r²SCAN+rVV10 can turn an insulating oxide or halide with moments into a metal.", "r²SCAN+rVV10 can give a metal moments that are too large, or that the real one lacks, and can choose the wrong order."], "structure": {"cell": {"a": 11.301, "c": 11.745}, "sites": [["Ag", "18f", 0.0237, 0.2609, 0.6327], ["Tc", "3a", 0, 0, 0], ["Cl", "18f", 0.0112, 0.1993, 0.3808], ["Cl", "18f", 0.023, 0.1798, 0.884]], "relaxed_in": "r²SCAN+rVV10", "starting_structure": "a calculated one from the Alexandria database"}, "values": {"band_gap_eV": 0.2, "gap_type": "direct", "least_direct_gap_eV": 0.2}, "ground_state": {"method": "r²SCAN+rVV10", "program": "dft", "energy_above_hull_meV_per_atom": 14, "band_gap_eV": 0.0, "magnetic_order": "antiferromagnetic"}, "run_times": {"this_property": ["HSE06 single point, 2 runs (38 atoms, 2×2×2 k-mesh, spin-polarised): 26 to 36 s each on 32 vCPUs (Intel Xeon).", "PBEsol+U single point, 6 runs (38 atoms, 4 k-points, spin-polarised): 18 to 30 s each on 4 vCPUs (Intel Xeon), summing to 2.2 min.", "PBEsol+U search for the lowest filling of the orbitals (38 atoms, 4 k-points, spin-polarised, light settings): 40 s on 4 vCPUs (Intel Xeon).", "HSE06 single point with band energies (38 atoms, 2×2×2 k-mesh, bands at 3 k-points, spin-polarised): 89 s on 32 vCPUs (Intel Xeon).", "Together these used 92 vCPU-minutes."]}}